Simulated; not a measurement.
{"formula": "GaVO4", "space_group": "Cmcm", "property": "point defect", "of": {"defect": "F on O's site", "site": ["O", "8f", 0, 0.238, 0.0297]}, "method": {"name": "r²SCAN supercell at one k-point, searched from several starting structures in PBEsol, corrected for its size, and set against HSE06's band edges", "program": "VASP 6.6.1, with our DFT code for the band edges and the permittivity, and pydefect 0.10.1 for the correction", "known_error": "Twenty donors' levels were 0.15 eV from measured ones on average, but the seven deeper than 0.1 eV were 0.4 off and the worst 1.4; formation energies were 0.5 eV off for Schottky and Frenkel pairs, nearly all in halides, and a like calculation of neutral oxygen vacancies was 0.8 eV off."}, "notes": ["Each charge's spin was chosen in PBEsol, at a k-point that splits degenerate levels, so a higher one may be the true one. Only the nearest neighbours are listed, so longer bonds may be left out. In such a compound of V, HSE06's gap may be too wide as well as too narrow, and the levels' depths err with it. The edges' error also passes into the formation energies of charged states, and of those with a shallow or localised carrier.", "The remaining notes are on the crystal's structure and ground state.", "In our tests on thirteen oxides of pentavalent V, the gap in r²SCAN was from 13% narrower than the measured one to 30% wider, and more often wider."], "caution": "Some of these results are doubtful; see the notes after them.", "values": {"host_band_gap_eV": 4.76, "stable_charges": [1, 0], "further_charges_may_be_stable": true, "transition_levels": [{"charges": "+1/0", "above_valence_band_eV": 3.01, "below_conduction_band_eV": 1.75}], "formation_energy_with_fermi_level_at_valence_band_top_eV": {"+1": -2.03, "0": 0.98}, "formation_energy_with_fermi_level_in_mid_gap_eV": 0.35, "growth_for_these_energies": {"favours_the_defect": "most", "chemical_potentials_from_elements_at_0_K_eV": {"F": -2.98, "O": -1.7}, "in_equilibrium_with": ["solid Ga₂O₃ from the Materials Project", "solid GaF₃ from the Materials Project", "solid V₆O₁₃ from the Materials Project"]}, "unpaired_electrons": {"+1": 0, "0": 1}, "capture_of_a_carrier": {"charge_before": 0, "captures": "hole", "zero_phonon_line_eV": 3.01, "relaxation_energy_eV": 1.04, "mean_phonon_energy_meV": 79, "huang_rhys_factor": 13.1, "classical_barrier_to_nonradiative_capture_eV": 0.94, "emission_peak_if_radiative_eV": 1.98, "emission_width_at_300_K_eV": 0.71}}, "structure": {"cell": {"a": 5.576, "b": 8.194, "c": 6.017}, "sites": [["Ga", "4a", 0, 0, 0], ["V", "4c", 0, 0.3579, 0.25], ["O", "8f", 0, 0.238, 0.0297], ["O", "8g", 0.2338, 0.9794, 0.25]], "relaxed_in": "r²SCAN", "starting_structure": "a calculated one from the Alexandria database"}, "ground_state": {"method": "r²SCAN", "program": "our DFT code", "energy_above_hull_meV_per_atom": 0, "magnetic_order": "none"}, "notes_on_the_results": {"notes": ["Charges from +1 to −1 were calculated, in a supercell of 96 atoms whose images lie 11.2 Å apart. There, at one mean-value k-point, away from Γ, VASP relaxed ten defect structures with PBEsol, and then, with r²SCAN, the best at each charge that the defect held. A relaxation stops, often at its first step in the second functional, once it is predicted to gain under 4 meV more in the first or 8 meV in the second, and that gain is counted. One that runs out of steps may have up to 50 meV left. The size correction (after Kumagai and Oba) uses a static permittivity of 8.9 to 12.8 by axis. Of two sites it is on the one that is lowest at a charge of +1, by 0.21 eV in PBEsol. Its other charges were started only there, and on another site its levels may differ.", "Aligned by the mean electrostatic potential, HSE06's valence-band top lies 0.72 eV below r²SCAN's, and its conduction-band bottom 0.52 eV above r²SCAN's, whose gap is 3.52 eV with the supercell's settings. Unless it is said below, a deep level stays put while those edges move, so its depth changes by that edge's shift.", "At a charge of +1, it has 1 V at 1.78 Å and 1 Ga at 2.09 Å, where O had 1 V at 1.65 Å and 1 Ga at 1.96 Å. At a charge of 0, with one unpaired electron and 88% of the atoms' spin on one V, it has 1 V at 1.86 Å and 1 Ga at 2.00 Å, where O had 1 V at 1.65 Å and 1 Ga at 1.96 Å. At a charge of −1, with two unpaired electrons and 70% of the atoms' spin on one V, it has 1 V at 1.91 Å and 1 Ga at 1.97 Å, where O had 1 V at 1.65 Å and 1 Ga at 1.96 Å.", "At a charge of 0 the defect can capture a hole from the valence-band top, which frees 3.01 eV. The atoms then move, by 1.7 amu^½ Å in mass-weighted distance, and give 1.04 eV to phonons, so the emission peaks at 1.98 eV. Of that relaxation, 0.27 eV is the correction for the cell's size, mostly for the ions' polarisation beyond it. The motion and its forces are only those within the cell. By the forces that set off that motion, the phonons' mean energy is 79 meV, and so the Huang–Rhys factor is 13. That makes the band 0.67 eV wide at half its height in the cold, and 0.71 eV at 300 K. The two states' parabolas cross 0.94 eV up, which is the classical barrier to capture without light. Any error in HSE06's gap passes into these energies. Stiff modes rule the phonons' mean energy, so the Huang–Rhys factor is a lower bound. The hole is taken from its band's edge, though by this method it first traps itself in this crystal, by 0.16 eV, which would lower the zero-phonon line by as much. In our tests in GaN, this method's emission peaks were 0.15 to 0.9 eV too low.", "At a charge of −1, but for the move of the conduction-band bottom to HSE06's, electrons are bound hardly more deeply than in the perfect crystal, if at all, and may lie on the host. So that charge isn't counted. Whether a charge more negative than 0 is stable isn't known, since that turns on an energy that this method can't give.", "These numbers aren't settled, and are only for information. With the Fermi level at the valence-band top, the formation energy came out at 5.16 eV at a charge of −1. Counted from the valence-band top, the runs put the level (0/−1) at 4.18 eV.", "F₂ and O₂ are taken as no richer than at 1000 K and 1 bar, and all else is at 0 K. With the Fermi level less than 2.03 eV above the valence-band top its energy is below zero, so it would form until it had pushed the Fermi level back."]}, "run_times": {"this_property": ["Our DFT code, r²SCAN single point (12 atoms, 60 k-points): 12 s on 4 vCPUs (Intel Xeon).", "Our DFT code, HSE06 single point with band energies (12 atoms, 45 k-points, bands at 3 k-points): 28 s on 16 vCPUs (AMD EPYC).", "Our DFT code, r²SCAN single point with band energies (12 atoms, 180 k-points, bands at 4 k-points): 15 s on 4 vCPUs (Intel Xeon).", "Our DFT code, r²SCAN DFPT Γ-point phonons, permittivity and Born charges with their ground state (12 atoms, 60 k-points, further k-points of its own for the field's response): 12 s on 16 vCPUs (AMD EPYC).", "pydefect, finite-size charge corrections, 13 runs: 2 to 4 s each on 4 vCPUs (AMD EPYC), summing to 38 s.", "Its runs, timed or not, include those on the perfect crystal, and any on an element, but not those behind its hull of competing phases."]}}